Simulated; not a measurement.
{"formula": "Zn2Te3O8", "space_group": "C2/c", "property": "point defect", "of": {"defect": "interstitial Te"}, "method": {"name": "r²SCAN supercell at one k-point, searched from several starting structures in PBEsol, relaxed in VASP, given its energies by single points in our DFT code, corrected for its size, and set against HSE06's band edges", "program": "VASP 6.6.1 for the supercells' structures, with our DFT code for their energies, our DFT code for the band edges and the permittivity, and pydefect 0.10.1 for the correction", "known_error": "This sort of defect wasn't checked systematically, but donors' levels deeper than 0.1 eV were 0.4 eV from measured ones on average, and anion vacancies' 0.6 eV; formation energies were 0.5 eV off for Schottky and Frenkel pairs, nearly all in halides, and a like calculation of neutral oxygen vacancies was 0.8 eV off. All those tests but the oxygen vacancies' had VASP's energies for the supercells, and not our DFT code's. The cells weren't relaxed again in our DFT code, which would usually change the energies only slightly. A capture's relaxation and emission peak are more sensitive to that."}, "notes": ["Charges from +4 to −2 were calculated, in a supercell of 78 atoms whose images lie 10.0 Å apart. There, at one mean-value k-point, away from Γ, VASP relaxed 23 defect structures with PBEsol, and then, with r²SCAN, the best at each charge that the defect held. A relaxation stops, often at its first step in the second functional, once it is predicted to gain under 4 meV more in the first or 8 meV in the second, and that gain is counted. One that runs out of steps may have up to 50 meV left. The size correction (after Kumagai and Oba) uses a static permittivity of 10 to 29 by axis.", "The remaining notes are on the crystal's structure and ground state.", "The gap in r²SCAN is typically 20 to 30% too narrow, by our tests."], "caution": "Some of these results are doubtful; see the notes after them.", "values": {"host_band_gap_eV": 4.75, "stable_charges": [4, 2, 0, -1, -2], "further_charges_may_be_stable": true, "transition_levels": [{"charges": "+4/+2", "above_valence_band_eV": 1.67, "below_conduction_band_eV": 3.09}, {"charges": "+2/0", "above_valence_band_eV": 2.25, "below_conduction_band_eV": 2.51}, {"charges": "0/-1", "above_valence_band_eV": 3.12, "below_conduction_band_eV": 1.63}, {"charges": "-1/-2", "above_valence_band_eV": 3.13, "below_conduction_band_eV": 1.62}], "formation_energy_with_fermi_level_at_valence_band_top_eV": {"+4": -4.37, "+3": -2.17, "+2": -1.04, "+1": 1.24, "0": 3.46, "-1": 6.58, "-2": 9.71}, "formation_energy_with_fermi_level_in_mid_gap_eV": 3.46, "growth_for_these_energies": {"favours_the_defect": "most", "chemical_potentials_from_elements_at_0_K_eV": {"Te": 0.0}, "in_equilibrium_with": ["elemental Te"]}, "opposite_growth": {"chemical_potentials_from_elements_at_0_K_eV": {"Te": -1.05}, "in_equilibrium_with": ["O₂ gas at 1000 K and 1 bar", "solid Zn₃TeO₆ from the Materials Project"], "adds_to_formation_energy_eV": 1.05}, "unpaired_electrons": {"+4": 0, "+2": 0, "0": 0, "-1": 1, "-2": 0}, "capture_of_a_carrier": {"charge_before": 2, "captures": "electron", "zero_phonon_line_eV": 2.48, "relaxation_energy_eV": 1.63, "mean_phonon_energy_meV": 23, "huang_rhys_factor": 71.4, "classical_barrier_to_nonradiative_capture_eV": 0.11, "emission_peak_if_radiative_eV": 0.85, "emission_width_at_300_K_eV": 0.7}}, "structure": {"cell": {"a": 12.696, "b": 5.192, "c": 11.833, "beta": 99.71}, "sites": [["Zn", "8f", 0.2275, 0.2197, 0.3427], ["Te", "4e", 0, 0.8664, 0.25], ["Te", "8f", 0.1368, 0.2035, 0.0534], ["O", "8f", 0.0815, 0.0908, 0.3545], ["O", "8f", 0.1133, 0.1037, 0.6411], ["O", "8f", 0.1971, 0.388, 0.1863], ["O", "8f", 0.2355, 0.5179, 0.4624]], "relaxed_in": "r²SCAN", "starting_structure": "a measured one from the Crystallography Open Database"}, "ground_state": {"method": "r²SCAN", "program": "our DFT code", "energy_above_hull_meV_per_atom": 0, "magnetic_order": "none"}, "notes_on_the_results": {"notes": ["Aligned by the mean electrostatic potential, HSE06's valence-band top lies 0.59 eV below r²SCAN's, and its conduction-band bottom 0.30 eV above r²SCAN's, whose gap is 3.87 eV with the supercell's settings. These values leave out spin–orbit coupling, which narrows the ground state's gap by 0.03 eV. Unless it is said below, a deep level stays put while those edges move, so its depth changes by that edge's shift.", "The formation energies and levels are from single points in our DFT code with r²SCAN, at the same k-point, on the structures that VASP relaxed: the perfect cell's and the defect's at charges of +4, +3, +2, +1, 0, −1 and −2. The elements' energies are our DFT code's too, as the chemical potentials are. The structures, the spins, the orbitals that decide which states count and the relaxation that follows a capture are VASP's. So are r²SCAN's own gap and band edges above, and the energy by which the perfect crystal traps a carrier, which therefore compares only roughly with the energies here.", "The level (+4/+2) takes more than one electron at once (negative U), and there the charge +3 lies 0.53 eV higher. The level (+2/0) takes more than one electron at once, but there the charge +1 lies 0.03 eV higher, so near that a negative U isn't shown.", "At a charge of +4, it has 4 O at 1.89 to 2.14 Å, and one O atom has moved 2.2 Å towards it. At a charge of +2, it has 2 O at 2.02 Å, and one O atom has moved 1.1 Å away from it. At a charge of 0, it has 1 O at 1.91 Å, and one O atom has moved 1.9 Å off its site. At a charge of −1, with one unpaired electron and 64% of the atoms' spin on two Te, it has 1 O at 1.95 Å, and one O atom has moved 1.8 Å off its site. At a charge of −2, it has 1 Zn at 2.60 Å, 3 Te at 2.81 to 3.14 Å and 2 O at 2.82 to 2.96 Å, and one O atom has moved 1.2 Å away from it.", "At a charge of +2 the defect can capture an electron from the conduction-band bottom, which frees 2.48 eV. The atoms then move, by 14.5 amu^½ Å in mass-weighted distance, and give 1.63 eV to phonons, so the emission peaks at 0.85 eV. Of that relaxation, 0.26 eV is the correction for the cell's size, mostly for the ions' polarisation beyond it. The motion and its forces are only those within the cell. By the forces that set off that motion, the phonons' mean energy is 23 meV, and so the Huang–Rhys factor is 71. That makes the band 0.45 eV wide at half its height in the cold, and 0.70 eV at 300 K. The two states' parabolas cross 0.11 eV up, which is the classical barrier to capture without light. Any error in HSE06's gap passes into these energies. This capture is at the level (+2/+1), 2.28 eV above the valence-band top and 2.48 eV below the conduction-band bottom. That isn't among the levels above, since the state at a charge of +1 misses being stable by 0.03 eV where it comes nearest. In that state, with one unpaired electron and 56% of the atoms' spin on one Te, it has 1 O at 2.17 Å. Stiff modes rule the phonons' mean energy, so the Huang–Rhys factor is a lower bound. The electron is taken from its band's edge, though by this method it first traps itself in this crystal, by 1.03 eV, which would lower the zero-phonon line by as much. In our tests in GaN, this method's emission peaks were 0.15 to 0.9 eV too low.", "The search stops at a charge of +4, though the defect has more electrons to lose. So a level may be missing, and the formation energy too high where the Fermi level is low.", "O₂ is taken as no richer than at 1000 K and 1 bar, and all else is at 0 K. With the Fermi level less than 1.09 eV above the valence-band top its energy is below zero, so it would form until it had pushed the Fermi level back.", "The size correction reaches 3.0 eV, so the energy at a charge of +4 and +3 is less sure. The charge −1 is stable by only 0.01 eV, which is within this method's error, so it may not be stable at all. Each charge's spin was chosen at a k-point that splits degenerate levels, and in PBEsol unless another came close there, so a higher one may be the true one. Only its likeliest places were calculated, so a lower one may have been missed. Only the nearest neighbours are listed, so longer bonds may be left out. HSE06 often makes so wide a gap too narrow, by a few tenths of an eV or, in the widest, by over 2 eV, so levels may lie further from one edge or both than is given, and one just inside the true gap may be missed. The edges' error also passes into the formation energies of charged states, and of those with a shallow or localised carrier."]}, "run_times": {"this_property": ["Our DFT code, r²SCAN single point, 9 runs: from 10 s (26 atoms, 24 k-points) to 3.1 min (79 atoms, 1 k-point, spin-polarised, charged cell) on 4 vCPUs, summing to 11 min.", "Our DFT code, HSE06 single point with band energies (26 atoms, 16 k-points, bands at 4 k-points): 2.2 min on 16 vCPUs (AMD EPYC).", "Our DFT code, r²SCAN single point with band energies (26 atoms, 60 k-points, bands at 4 k-points): 21 s on 4 vCPUs (Intel Xeon 6975P-C).", "Our DFT code, r²SCAN DFPT Γ-point phonons, permittivity and Born charges with their ground state (26 atoms, 24 k-points, further k-points of its own for the field's response): 78 s on 16 vCPUs (Intel Xeon).", "pydefect, finite-size charge corrections, 27 runs: 2 to 4 s each on 4 vCPUs, summing to 77 s.", "Its runs, timed or not, include those on the perfect crystal, and any on an element, but not those behind its hull of competing phases."]}}